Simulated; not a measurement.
{"material": "I4/mcm Fe₂B(101) on Pm-3m Ti₃AlC(100)", "family": "joints between two conductors", "design": {"substrate": "Ti3AlC", "film": "Fe2B", "fit": 1}, "method": "One abrupt interface between two stoichiometric slabs in vacuum, at 0 K, with the film strained to the substrate. Indices are on the axes of each space group's standard setting. Each crystal was relaxed beforehand in r²SCAN+rVV10 in VASP. The learned potential PET-MAD ranked its faces and endings, and with D3 chose the arrangement, and but for magnetic metals and some other magnets set the film's thinning and inner displacements and each slab's far face, which DFT holds as they are. r²SCAN+rVV10 in our DFT code (PAW, 480 eV, dipole correction) relaxed up to 6 Å on each side of the interface, and the same atoms of each slab alone, for up to three pairs of endings. The values are those of the pair with the highest work of separation less the cost of its two cuts, which is the potential's less what the bare slabs gain in DFT.", "check_against_measurements": {"summary": "The works were compared with published values for 30 pairs. The 6 pairs of solid elements, whose values rest on estimated surface energies, were 0.27 J/m² off (root mean square), but the 24 of a metal on a carbide, nitride or boride, mostly measured as liquid drops and then raised by 28% (the median by which the solid metals' calculated surface energies exceed their liquids' measured surface tensions), were 1.3 J/m² too high on average, and their differences hardly beat predicting none (1.15 against 1.26 J/m²). The work functions of 41 faces, nearly all of elements, were 0.31 eV off, and 0.11 eV too low on average. Works between other compounds, and the distance, are unchecked. About a fifth of the library was added after this comparison: most of its magnets, ordered alloys and semimetals, every crystal of over 24 atoms, and those with Pr, Nd or a noble gas.", "properties": {"work of separation": {"bar": "missed, with an error in a change of 1.18 J/m², against a bar of 0.45 and 1.44 for predicting no change", "least_change_taken_as_resolved": "1.45 J/m²"}, "contact potential": {"bar": "missed, with an error in a change of 0.41 eV, against a bar of 0.30 and 0.82 for predicting no change", "least_change_taken_as_resolved": "0.45 eV"}}}, "warnings": ["Nothing tests how far the two crystals would react in time, or whether this interface could be grown. Other faces, endings or oxygen contents can give very different values."], "substrate": {"formula": "Ti3AlC", "space_group": "Pm-3m", "lattice_lengths_A": [4.163, 4.163, 4.163], "face": "(100)", "cells_in_the_ending": 1, "outer_planes_before_relaxing": "Ti₂C, TiAl at 2.1 Å", "on_the_relaxed_bare_face": "each element's outermost atom lies at a depth of 0.0 Å for C, 0.3 Å for Ti and 2.2 Å for Al", "bare_work_function_eV": 4.4}, "film": {"formula": "Fe2B", "space_group": "I4/mcm", "lattice_lengths_A": [5.081, 5.081, 4.226], "face": "(101)", "cells_in_the_ending": 1, "outer_planes_before_relaxing": "FeB, Fe at 0.5 Å, FeB at 1.8 Å, Fe at 2.2 Å", "on_the_relaxed_bare_face": "each element's outermost atom lies at a depth of 0.0 Å for Fe and 0.4 Å for B", "note": "The lattice lengths are the unstrained crystal's, and the bare levels the strained film's.", "bare_work_function_eV": 4.24}, "fit": "4 cells of Fe₂B(101) on 4 of Ti₃AlC(100), with [1-1-1] along [010], in 69.3 Å² and 144 atoms; the film is strained by +3.4% and −0.2% in the plane and −1.8% along its normal", "values": {"work_of_separation_J_per_m2": 3.81, "shortest_distance_across_A": 1.68, "contact_potential_eV": -0.16}, "standard_errors": {}, "definitions": {"work_of_separation_J_per_m2": "The energy to part the interface into two relaxed slabs, with the film still strained.", "shortest_distance_across_A": "The shortest distance between an atom of the substrate and one of the film.", "contact_potential_eV": "The film's work function less the substrate's, on the bare faces that join."}, "search": ["the learned potential PET-MAD, with D3's dispersion, relaxed 32 placings of 2 pairs of endings, and has a work of separation of 5.03 J/m² for this one", "Ti₃AlC ends, before relaxing and in one cell of its face, in Ti₂C, TiAl at 2.1 Å", "Fe₂B ends, before relaxing and in one cell of its face, in FeB, Fe at 0.5 Å, FeB at 1.8 Å, Fe at 2.2 Å", "the potential has no spin, and was given Cr in place of Fe", "in the search, ferromagnetic Fe₂B kept its bulk's structure throughout"], "other_endings": ["in the same DFT with Ti₃AlC ending in TiAl, Ti₂C at 2.1 Å, which ranks 0.21 J/m² behind: contact potential +0.46 eV and work of separation 3.60 J/m², with a bare work function of 3.79 eV for Ti₃AlC and B–Al nearest across (its joined cell's furthest atom, of Al, moved 0.54 Å)"], "bonding": "shortest distance across 1.68 Å (B–C, the film's atom first); contacts within 1.17 times their covalent radii and 0.7 Å of both atoms' shortest: B–C 1.4 per nm² at 1.68 Å, Fe–C 7.2 per nm² at 1.91–2.34 Å, B–Ti 7.2 per nm² at 2.29–2.70 Å, Fe–Ti 23.1 per nm² at 2.30–3.17 Å", "structure": {"cell_A": [[4.163, 0.0, 0.0], [0.0, 16.652, 0.0], [0.0, 0.0, 35.84]], "symbols": "Ti Al Ti Ti C Ti Al Ti Ti C Ti Al Ti Ti C Ti Al Ti Ti C Ti Al Ti Ti C Ti Al Ti Ti C Ti Al Ti Ti C Ti Al Ti Ti C Ti Al Ti Ti C Ti Al Ti Ti C Ti Al Ti Ti C Ti Al Ti Ti C Fe B Fe Fe B Fe Fe B Fe Fe B Fe Fe B Fe Fe B Fe Fe B Fe Fe B Fe Fe B Fe Fe B Fe Fe B Fe Fe B Fe Fe B Fe Fe B Fe Fe B Fe Fe B Fe Fe B Fe Fe B Fe Fe B Fe Fe B Fe Fe B Fe Fe B Fe Fe B Fe Fe B Fe Fe B Fe Fe B Fe Fe B Fe Fe B Fe", "substrate_atoms": 60, "positions_from_the_learned_potential_A": [[2.08, 2.08, 6.8], [0.0, 0.0, 6.89], [0.0, 2.08, 8.83], [2.08, 16.65, 8.83], [2.08, 2.08, 8.82], [2.08, 2.08, 10.89], [0.0, 0.0, 10.9], [4.07, 2.06, 12.95], [2.02, 16.64, 12.9], [2.0, 2.07, 12.95], [1.82, 1.95, 14.99], [3.99, 16.64, 15.02], [3.61, 2.08, 17.04], [1.59, 0.07, 17.4], [1.5, 2.13, 17.0], [2.08, 6.25, 6.8], [0.0, 4.17, 6.89], [0.0, 6.24, 8.83], [2.08, 4.16, 8.83], [2.08, 6.24, 8.82], [2.08, 6.25, 10.89], [0.0, 4.17, 10.9], [0.02, 6.28, 13.03], [2.02, 4.17, 13.0], [2.1, 6.25, 12.98], [2.18, 6.4, 15.08], [4.01, 4.1, 14.99], [0.09, 6.2, 16.71], [1.88, 4.17, 16.94], [2.22, 6.17, 17.79], [2.08, 10.41, 6.8], [0.0, 8.33, 6.89], [0.0, 10.41, 8.83], [2.08, 8.33, 8.83], [2.08, 10.41, 8.82], [2.08, 10.41, 10.89], [0.0, 8.33, 10.9], [0.08, 10.41, 12.98], [2.16, 8.34, 12.92], [2.16, 10.42, 12.96], [2.36, 10.4, 15.03], [0.18, 8.39, 15.04], [0.61, 10.44, 17.06], [2.59, 8.36, 17.4], [2.73, 10.47, 17.03], [2.08, 14.57, 6.8], [0.0, 12.49, 6.89], [0.0, 14.57, 8.83], [2.08, 12.49, 8.83], [2.08, 14.57, 8.82], [2.08, 14.57, 10.89], [0.0, 12.49, 10.9], [4.14, 14.56, 12.97], [2.13, 12.49, 12.95], [2.06, 14.57, 12.96], [2.03, 14.62, 15.02], [0.1, 12.51, 15.07], [4.12, 14.58, 17.08], [2.29, 12.56, 17.39], [2.05, 14.66, 17.03], [0.24, 16.35, 29.04], [0.23, 1.92, 28.77], [2.31, 1.37, 28.51], [2.3, 15.81, 27.44], [3.33, 2.77, 27.18], [0.21, 0.83, 26.91], [2.28, 1.4, 25.84], [3.31, 16.11, 25.58], [0.18, 3.07, 25.32], [0.17, 0.86, 24.25], [2.25, 0.31, 23.98], [2.24, 2.53, 23.72], [0.15, 3.1, 22.65], [1.18, 1.16, 22.39], [3.26, 0.61, 22.12], [2.2, 2.56, 21.06], [0.12, 2.01, 20.79], [1.15, 0.07, 20.53], [3.22, 0.64, 19.46], [3.22, 2.86, 19.2], [1.13, 2.31, 18.93], [1.28, 12.19, 29.04], [1.28, 14.41, 28.77], [3.35, 13.86, 28.51], [3.34, 11.65, 27.44], [0.21, 15.26, 27.18], [1.25, 13.32, 26.91], [3.32, 13.89, 25.84], [0.19, 11.95, 25.58], [1.23, 15.56, 25.32], [1.21, 13.35, 24.25], [3.29, 12.8, 23.98], [3.28, 15.02, 23.72], [1.19, 15.59, 22.65], [2.22, 13.65, 22.39], [0.14, 13.1, 22.12], [3.25, 15.05, 21.06], [1.16, 14.5, 20.79], [2.19, 12.56, 20.53], [0.1, 13.13, 19.46], [0.1, 15.35, 19.2], [2.17, 14.8, 18.93], [2.32, 8.02, 29.04], [2.32, 10.25, 28.77], [0.23, 9.7, 28.51], [0.22, 7.48, 27.44], [1.25, 11.1, 27.18], [2.29, 9.16, 26.91], [0.19, 9.73, 25.84], [1.23, 7.79, 25.58], [2.27, 11.4, 25.32], [2.25, 9.19, 24.25], [0.17, 8.64, 23.98], [0.16, 10.86, 23.72], [2.23, 11.43, 22.65], [3.26, 9.49, 22.39], [1.18, 8.94, 22.12], [0.12, 10.89, 21.06], [2.2, 10.34, 20.79], [3.24, 8.4, 20.53], [1.14, 8.97, 19.46], [1.14, 11.19, 19.2], [3.21, 10.64, 18.93], [3.36, 3.86, 29.04], [3.36, 6.08, 28.77], [1.27, 5.53, 28.51], [1.26, 3.32, 27.44], [2.29, 6.93, 27.18], [3.33, 4.99, 26.91], [1.24, 5.56, 25.84], [2.27, 3.62, 25.58], [3.31, 7.24, 25.32], [3.29, 5.02, 24.25], [1.21, 4.47, 23.98], [1.2, 6.7, 23.72], [3.27, 7.27, 22.65], [0.14, 5.32, 22.39], [2.22, 4.78, 22.12], [1.16, 6.73, 21.06], [3.24, 6.18, 20.79], [0.11, 4.24, 20.53], [2.18, 4.8, 19.46], [2.18, 7.03, 19.2], [0.09, 6.48, 18.93]], "relaxed_positions_A": [[2.08, 2.08, 6.8], [0.0, 0.0, 6.89], [0.0, 2.08, 8.83], [2.08, 16.65, 8.83], [2.08, 2.08, 8.82], [2.08, 2.08, 10.89], [0.0, 0.0, 10.9], [4.1, 2.06, 12.94], [2.04, 16.65, 12.91], [2.02, 2.08, 12.96], [1.91, 1.96, 15.01], [4.05, 16.66, 15.03], [3.76, 2.14, 17.09], [1.74, 0.08, 17.42], [1.66, 2.13, 17.03], [2.08, 6.25, 6.8], [0.0, 4.17, 6.89], [0.0, 6.24, 8.83], [2.08, 4.16, 8.83], [2.08, 6.24, 8.82], [2.08, 6.25, 10.89], [0.0, 4.17, 10.9], [0.0, 6.29, 13.06], [2.02, 4.17, 13.03], [2.09, 6.26, 13.01], [2.12, 6.44, 15.13], [4.04, 4.1, 14.97], [0.01, 6.16, 16.72], [1.93, 4.21, 16.87], [2.12, 6.21, 17.74], [2.08, 10.41, 6.8], [0.0, 8.33, 6.89], [0.0, 10.41, 8.83], [2.08, 8.33, 8.83], [2.08, 10.41, 8.82], [2.08, 10.41, 10.89], [0.0, 8.33, 10.9], [0.06, 10.42, 12.98], [2.12, 8.35, 12.94], [2.14, 10.43, 12.99], [2.26, 10.42, 15.08], [0.12, 8.4, 15.07], [0.44, 10.5, 17.13], [2.44, 8.35, 17.42], [2.55, 10.45, 17.09], [2.08, 14.57, 6.8], [0.0, 12.49, 6.89], [0.0, 14.57, 8.83], [2.08, 12.49, 8.83], [2.08, 14.57, 8.82], [2.08, 14.57, 10.89], [0.0, 12.49, 10.9], [4.16, 14.58, 12.97], [2.12, 12.5, 12.97], [2.08, 14.57, 12.98], [2.05, 14.64, 15.06], [0.09, 12.53, 15.07], [4.13, 14.65, 17.15], [2.25, 12.55, 17.42], [2.06, 14.65, 17.07], [0.22, 16.34, 29.06], [0.21, 1.92, 28.79], [2.29, 1.37, 28.53], [2.28, 15.8, 27.46], [3.31, 2.77, 27.2], [0.19, 0.83, 26.93], [2.26, 1.39, 25.87], [3.29, 16.11, 25.6], [0.16, 3.07, 25.34], [0.15, 0.86, 24.27], [2.23, 0.31, 24.01], [2.26, 2.53, 23.74], [0.19, 3.09, 22.64], [1.23, 1.15, 22.39], [3.32, 0.6, 22.1], [2.31, 2.56, 21.09], [0.24, 2.02, 20.74], [1.29, 0.08, 20.47], [3.43, 0.57, 19.33], [3.46, 2.78, 19.33], [1.39, 2.36, 18.93], [1.26, 12.18, 29.06], [1.26, 14.4, 28.79], [3.33, 13.85, 28.53], [3.32, 11.64, 27.46], [0.19, 15.26, 27.2], [1.23, 13.31, 26.93], [3.3, 13.88, 25.87], [0.17, 11.94, 25.6], [1.21, 15.56, 25.34], [1.19, 13.34, 24.27], [3.27, 12.79, 24.01], [3.27, 15.02, 23.74], [1.19, 15.58, 22.65], [2.22, 13.62, 22.42], [0.13, 13.08, 22.11], [3.23, 15.02, 21.11], [1.12, 14.49, 20.76], [2.15, 12.57, 20.49], [0.05, 13.02, 19.31], [0.14, 15.25, 19.35], [2.2, 14.74, 18.98], [2.3, 8.02, 29.06], [2.3, 10.24, 28.79], [0.21, 9.69, 28.53], [0.2, 7.48, 27.46], [1.23, 11.09, 27.2], [2.27, 9.15, 26.93], [0.17, 9.72, 25.87], [1.21, 7.78, 25.6], [2.25, 11.39, 25.34], [2.23, 9.18, 24.27], [0.15, 8.63, 24.01], [0.12, 10.85, 23.75], [2.19, 11.41, 22.66], [3.24, 9.44, 22.44], [1.14, 8.94, 22.12], [-0.02, 10.87, 21.12], [2.04, 10.36, 20.76], [3.13, 8.42, 20.51], [0.98, 8.95, 19.41], [0.99, 11.13, 19.34], [3.02, 10.59, 18.97], [3.34, 3.86, 29.06], [3.34, 6.08, 28.79], [1.25, 5.53, 28.53], [1.24, 3.32, 27.46], [2.27, 6.93, 27.2], [3.31, 4.99, 26.93], [1.22, 5.56, 25.87], [2.25, 3.62, 25.6], [3.29, 7.23, 25.34], [3.27, 5.02, 24.27], [1.19, 4.47, 24.01], [1.2, 6.7, 23.74], [3.27, 7.24, 22.65], [0.18, 5.29, 22.43], [2.26, 4.77, 22.1], [1.14, 6.72, 21.12], [3.21, 6.2, 20.76], [0.23, 4.28, 20.48], [2.3, 4.79, 19.39], [2.2, 6.95, 19.25], [0.17, 6.58, 18.98]], "largest_force_eV_per_A": 0.066}, "run_times": ["structure search with the learned potential PET-MAD and D3 (144 atoms): 312 s on 16 vCPUs (AMD EPYC).", "r²SCAN+rVV10 relaxation of a slab in our DFT code, 5 runs (60 to 144 atoms): 47 to 3,825 s each on 16 vCPUs (Intel Xeon).", "r²SCAN+rVV10 single point of a slab in our DFT code (144 atoms): 2,884 s on 60 vCPUs (Intel Xeon).", "r²SCAN+rVV10 single point of a slab in our DFT code, 3 runs (60 to 84 atoms): 17 to 474 s each on 16 vCPUs (AMD EPYC, Intel Xeon).", "r²SCAN+rVV10 single point of a slab in our DFT code (144 atoms): 708 s on 60 vCPUs (AMD EPYC).", "r²SCAN+rVV10 single point of a slab in our DFT code, with no result as it stopped with an error, 4 runs: 757 to 1,145 s each on 16 vCPUs (AMD EPYC, Intel Xeon)."]}